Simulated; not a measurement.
{"formula": "C9H10N4S2", "space_group": "P-1", "property": "electric field gradients and quadrupole couplings", "method": {"name": "r²SCAN+rVV10", "program": "dft", "known_error": "In our tests on 74 crystals, 83 quadrupole couplings of various elements lay typically 10% from the measured ones, and within 25% four times in five, though small ones can be far off."}, "notes": ["The gradients are for atoms at rest. Vzz is the tensor's principal value of largest size. A coupling is the size of eQVzz/h, for the isotope's tabulated quadrupole moment Q (Stone, IAEA, INDC(NDS)-0833, 2021). A site's number counts its element's sites in the structure's order.", "Our tests had no ²H, and no ¹⁴N in a molecule. Where water or a CH₃, NH₃ or NH₄ group turns, a measured coupling is an average, and can be far smaller.", "The remaining notes are on the crystal's structure and ground state.", "In a crystal of molecules, the gap in r²SCAN+rVV10 was typically 35 to 45% narrower than by G₀W₀ in our tests."], "caution": "Some of these results are doubtful; see the notes after them.", "values": {"sites": {"C1": {"Vzz_1e21_V_per_m2": -2.08, "asymmetry": 0.55}, "C2": {"Vzz_1e21_V_per_m2": 2.03, "asymmetry": 0.88}, "C3": {"Vzz_1e21_V_per_m2": 2.71, "asymmetry": 0.46}, "C4": {"Vzz_1e21_V_per_m2": 0.8, "asymmetry": 0.38}, "C5": {"Vzz_1e21_V_per_m2": -1.88, "asymmetry": 0.19}, "C6": {"Vzz_1e21_V_per_m2": -1.78, "asymmetry": 0.49}, "C7": {"Vzz_1e21_V_per_m2": -2.46, "asymmetry": 0.59}, "C8": {"Vzz_1e21_V_per_m2": -2.43, "asymmetry": 0.67}, "C9": {"Vzz_1e21_V_per_m2": 1.49, "asymmetry": 0.25}, "H1": {"Vzz_1e21_V_per_m2": 2.9, "asymmetry": 0.08, "isotope": "2H", "quadrupole_coupling_size_MHz": 0.201, "highest_NQR_line_MHz": 0.154}, "H2": {"Vzz_1e21_V_per_m2": 2.97, "asymmetry": 0.12, "isotope": "2H", "quadrupole_coupling_size_MHz": 0.205, "highest_NQR_line_MHz": 0.16}, "H3": {"Vzz_1e21_V_per_m2": 2.84, "asymmetry": 0.04, "isotope": "2H", "quadrupole_coupling_size_MHz": 0.196, "highest_NQR_line_MHz": 0.149}, "H4": {"Vzz_1e21_V_per_m2": 2.77, "asymmetry": 0.03, "isotope": "2H", "quadrupole_coupling_size_MHz": 0.191, "highest_NQR_line_MHz": 0.145}, "H5": {"Vzz_1e21_V_per_m2": 2.89, "asymmetry": 0.1, "isotope": "2H", "quadrupole_coupling_size_MHz": 0.2, "highest_NQR_line_MHz": 0.155}, "H6": {"Vzz_1e21_V_per_m2": 3.06, "asymmetry": 0.1, "isotope": "2H", "quadrupole_coupling_size_MHz": 0.211, "highest_NQR_line_MHz": 0.164}, "H7": {"Vzz_1e21_V_per_m2": 2.75, "asymmetry": 0.02, "isotope": "2H", "quadrupole_coupling_size_MHz": 0.19, "highest_NQR_line_MHz": 0.144}, "H8": {"Vzz_1e21_V_per_m2": 2.87, "asymmetry": 0.09, "isotope": "2H", "quadrupole_coupling_size_MHz": 0.199, "highest_NQR_line_MHz": 0.154}, "H9": {"Vzz_1e21_V_per_m2": 2.95, "asymmetry": 0.19, "isotope": "2H", "quadrupole_coupling_size_MHz": 0.204, "highest_NQR_line_MHz": 0.162}, "H10": {"Vzz_1e21_V_per_m2": 2.88, "asymmetry": 0.19, "isotope": "2H", "quadrupole_coupling_size_MHz": 0.199, "highest_NQR_line_MHz": 0.159}, "N1": {"Vzz_1e21_V_per_m2": -5.77, "asymmetry": 0.76, "Vzz_axis": "at 57° to its shortest bond (to C)", "isotope": "14N", "quadrupole_coupling_size_MHz": 2.85, "highest_NQR_line_MHz": 2.68}, "N2": {"Vzz_1e21_V_per_m2": -4.61, "asymmetry": 0.13, "Vzz_axis": "at 89° to its shortest bond (to C)", "isotope": "14N", "quadrupole_coupling_size_MHz": 2.28, "highest_NQR_line_MHz": 1.79}, "N3": {"Vzz_1e21_V_per_m2": -6.35, "asymmetry": 0.64, "Vzz_axis": "at 51° to its shortest bond (to C)", "isotope": "14N", "quadrupole_coupling_size_MHz": 3.14, "highest_NQR_line_MHz": 2.85}, "N4": {"Vzz_1e21_V_per_m2": -7.37, "asymmetry": 0.5, "Vzz_axis": "at 84° to the line to its nearest atom, an H", "isotope": "14N", "quadrupole_coupling_size_MHz": 3.64, "highest_NQR_line_MHz": 3.19}, "S1": {"Vzz_1e21_V_per_m2": 17.2, "asymmetry": 0.83, "isotope": "33S", "quadrupole_coupling_size_MHz": 28.8, "highest_NQR_line_MHz": 16.0}, "S2": {"Vzz_1e21_V_per_m2": 18.8, "asymmetry": 0.9, "isotope": "33S", "quadrupole_coupling_size_MHz": 31.6, "highest_NQR_line_MHz": 17.8}}}, "structure": {"cell": {"a": 6.81, "b": 9.19, "c": 9.471, "alpha": 68.49, "beta": 72.32, "gamma": 73.67}, "sites": [["C", "2i", 0.0264, 0.176, 0.4811], ["C", "2i", 0.0875, 0.7186, 0.4414], ["C", "2i", 0.1881, 0.3624, 0.0768], ["C", "2i", 0.205, 0.0777, 0.0789], ["C", "2i", 0.2578, 0.2393, 0.0133], ["C", "2i", 0.2644, 0.1551, 0.607], ["C", "2i", 0.2729, 0.6456, 0.9447], ["C", "2i", 0.3871, 0.7151, 0.8038], ["C", "2i", 0.3945, 0.4344, 0.8433], ["H", "2i", 0.0308, 0.856, 0.5962], ["H", "2i", 0.0883, 0.3717, 0.1871], ["H", "2i", 0.0948, 0.063, 0.1918], ["H", "2i", 0.1328, 0.0578, 0.0004], ["H", "2i", 0.1859, 0.6993, 0.035], ["H", "2i", 0.2437, 0.6504, 0.4458], ["H", "2i", 0.3441, -0.0162, 0.0932], ["H", "2i", 0.4147, 0.8356, 0.7585], ["H", "2i", 0.4626, 0.1632, 0.7251], ["H", "2i", 0.4306, 0.958, 0.4016], ["N", "2i", 0.2241, 0.1044, 0.5072], ["N", "2i", 0.2768, 0.4875, 0.9667], ["N", "2i", 0.3879, 0.2851, 0.8668], ["N", "2i", 0.4437, 0.1064, 0.6566], ["S", "2i", 0.0573, 0.2968, 0.6726], ["S", "2i", 0.5057, 0.5845, 0.6939]], "relaxed_in": "r²SCAN+rVV10", "starting_structure": "a measured one from the Crystallography Open Database"}, "ground_state": {"method": "r²SCAN+rVV10", "program": "dft", "energy_above_hull_meV_per_atom": 216, "magnetic_order": "none"}, "notes_on_the_results": {"notes": ["By Löwdin's projections, N1's p orbital along the axis of Vzz holds 1.53 electrons, and the two across it 1.23 each on average; N3's p orbital along the axis of Vzz holds 1.54 electrons, and the two across it 1.21 each on average; N4's p orbital along the axis of Vzz holds 1.67 electrons, and the two across it 1.29 each on average. These counts move charge from anions to cations, so they compare only between sites with like neighbours, and to about 0.03 electron. In our tests such counts followed large changes of a gradient, but not always those of about 10%.", "Where the asymmetry is near 1, Vzz's sign and axis say little."]}, "run_times": {"this_property": ["r²SCAN+rVV10 single point with electric field gradients (50 atoms, 80 k-points): 20 s on 16 vCPUs (AMD EPYC).", "r²SCAN+rVV10 single point (50 atoms, 80 k-points): 44 s on 16 vCPUs (Intel Xeon).", "Together these used 17 vCPU-minutes."]}}